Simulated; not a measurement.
{"property": "core-level binding energies and their shifts (XPS)", "surface": "Ru(0001), with a full layer of H in fcc hollows", "species": "C2H2 (acetylene), after a reaction on the surface. It has become C2H3 (with H from the slab, bonded to the surface's Ru). Within the slab 3 Ru–H bonds opened.", "structure_from": "r²SCAN+rVV10 in our DFT code relaxed it, after a search with a learned potential. That search was for the whole adsorbate and met this product on the way, so other products may lie lower, and the barrier to it wasn't calculated. In that functional it lies at -1.98 eV from the clean slab and the free adsorbate.", "series": ["Core levels of the products of the adsorption of the C2 hydrocarbons on Ru(0001), with a full layer of H in fcc hollows, changing the order of the C–C bond", "Core levels of the products of the adsorption of C2H2 on Ru(0001), changing how the surface is ended"], "slab": "The slab was cut from the bulk crystal, with 4 atomic layers. The lowest 2 are held at the bulk's places. Here its cell has 64 Ru, 18 H and 2 C in all, on 1.01 nm², which makes 0.99 of the added species per nm².", "definition": "A binding energy is the energy that takes one electron out of that atom's core shell, with the other electrons relaxed and the nuclei held, as in the main line of an X-ray photoelectron spectrum (XPS). It counts from the Fermi level. For a shift from a gas, the clean face's work function is added. A shift is this line less the other, so that a positive one is a higher binding energy. Its initial-state part is the change in the depth of the shell's Kohn–Sham level without a hole, and its final-state part is the rest, which is negative where the hole is better screened. Satellites, multiplets and vibrations are left out.", "method": "Plane-wave PAW DFT in VASP 6.6.1, in r²SCAN, RPBE and PBEsol, all on that one structure, with a cutoff of 450 eV, real-space projectors, Gaussian smearing of 0.15 eV, a shifted 3×3 mesh, and the Coulomb kernel cut off across the vacuum. The PAW files are Ru, H and C. Each energy is the difference of two self-consistent total energies, with and without the hole (ΔSCF). The hole is spherical and has no spin, and the rest of the core is frozen. The runs have no spin. The electron goes to the Fermi level. Our own classical correction, for a charge and its mirror image with the calculated dipole, takes out the repulsion of the hole's periodic images. Charges are Bader's, from critic2, and count the hole's own. They're only a rough guide to a shift, since a hole makes its atom's basin swell, and the border between two atoms of one element moves easily. So a species' gain of Bader electrons overstates what the hole draws from the slab, most of all where its atom is bonded to the surface. A bond here is a distance within about 0.4 Å of the sum of two covalent radii.", "scale": "The calculation gives only differences, so each functional is made to match one measured line of each element, which no shift depends on: C 1s at 290.84 eV in CH4 gas (as given by Wang and Chong, 2025); Ru 3d5/2 at 280 eV from the Fermi level in ruthenium (as given by the X-Ray Data Booklet).", "known_errors": "Our lab check was on faces of metals, clean and with atoms or small molecules. r²SCAN missed 19 measured shifts of the substrate's own top atoms by 0.07 eV on average, or 20% of their mean size (RPBE by 0.06 eV and PBEsol by 0.06 eV), and by 0.1 at most, and had the right sign in 15 of the 15 of 0.2 eV or more. It missed 34 binding energies by 0.20 eV on average, or 0.05% (RPBE by 0.26 eV and PBEsol by 0.27 eV), and by 0.7 at most. In a change of those from one species or surface to another it missed by 0.29 eV, or 23% of the changes' mean size. That met our own marks. On the molecules by which we chose the PAW files, r²SCAN's shifts differed on average from those of all-electron PySCF, whose whole core relaxes, by 0.05 eV for C (1%; 10 molecules; 0.03 eV in the final-state part alone) and 0.34 eV for Ru (5%; 3 molecules; 0.07 eV in the final-state part alone). In tests on Al, Cu or Ru, a line moved by 0.02 eV on average and 0.07 at most with the holes twice as far apart, at the same coverage (6 holes, in PBEsol); by 0.01 eV on average and 0.02 at most with a finer k-mesh (6 holes, in PBEsol); by 0.04 eV on average and 0.14 at most with a cutoff of 600 eV and exact projectors (6 holes, in r²SCAN). At the top of a tall species the holes' distance moved one by 0.11 eV. No thicker slab of a metal was tested. No shift of a surface species from a free molecule was checked against measurements, and such a one also has the error of the face's vacuum level. The lines are for this coverage, and include the field of the species in the other cells. In three PBEsol tests outside metals, a quarter of the coverage moved a line by 0.14 to 0.37 eV, or 14 to 27% of the species' change to the vacuum level. A line also depends on its structure: bonds 0.02 Å shorter moved one molecule's Hf 4f by 0.22 eV.", "substrate": {"about": "Its own lines are of a hole in a supercell of 96 atoms of the bulk crystal, at the slab's calculated lattice. The scales' crystals have lattices of their own, so even a pure metal's line can differ a little from the one that sets its scale.", "binding_energy_eV": {"Ru 3d5/2": {"r²SCAN": 279.99, "RPBE": 280.0, "PBEsol": 279.99}}, "clean_face's_work_function_eV": {"r²SCAN": 5.0, "RPBE": 4.84, "PBEsol": 5.03}, "work_function_with_the_species_in_r²SCAN_eV": 4.55}, "lines": [{"line": "C 1s", "atom": "C1", "which_is": "C in C2H3, bonded to H and C, and to 3 Ru of the surface", "atoms_like_it_with_itself": 1, "bond_lengths_ang": {"H": [1.14], "C": [1.4], "surface Ru": [2.01, 2.17, 2.3]}, "height_over_the_clean_face's_outermost_heavy_atom_ang": 1.6, "binding_energy_eV": {"r²SCAN": 283.92, "RPBE": 283.97, "PBEsol": 284.13}, "shifts": [{"from": "free C2H2's C bonded to H and C", "eV": {"r²SCAN": -2.44, "RPBE": -2.49, "PBEsol": -2.31}, "initial-state_part_in_r²SCAN_eV": 1.93, "final-state_part_in_r²SCAN_eV": -4.37}], "in_r²SCAN": {"bader_charge_without_and_with_the_hole_e": [-0.35, -1.14], "species'_gain_of_bader_electrons_with_the_hole": 0.97, "correction_for_the_hole's_images_already_included_eV": 0.0}}, {"line": "C 1s", "atom": "C2", "which_is": "C in C2H3, bonded to 2 H and C, and to Ru of the surface", "atoms_like_it_with_itself": 1, "bond_lengths_ang": {"H": [1.08, 1.09], "C": [1.4], "surface Ru": [2.3]}, "height_over_the_clean_face's_outermost_heavy_atom_ang": 2.4, "binding_energy_eV": {"r²SCAN": 283.63, "RPBE": 283.67, "PBEsol": 283.76}, "shifts": [{"from": "free C2H2's C bonded to H and C", "eV": {"r²SCAN": -2.73, "RPBE": -2.79, "PBEsol": -2.68}, "initial-state_part_in_r²SCAN_eV": 1.39, "final-state_part_in_r²SCAN_eV": -4.12}], "in_r²SCAN": {"bader_charge_without_and_with_the_hole_e": [-0.12, -1.19], "species'_gain_of_bader_electrons_with_the_hole": 0.83, "correction_for_the_hole's_images_already_included_eV": -0.01}}, {"line": "Ru 3d5/2", "atom": "Ru3", "which_is": "surface Ru bonded to 2 H and 9 Ru, and to 2 C of the species", "atoms_like_it_with_itself": 1, "bond_lengths_ang": {"H": [1.83, 1.83], "Ru": "2.66 to 2.75", "species C": [2.17, 2.3]}, "height_over_the_clean_face's_outermost_heavy_atom_ang": 0.2, "binding_energy_eV": {"r²SCAN": 279.99, "RPBE": 280.0, "PBEsol": 279.97}, "shifts": [{"from": "the substrate's own line", "eV": {"r²SCAN": -0.01, "RPBE": 0.0, "PBEsol": -0.02}, "initial-state_part_in_r²SCAN_eV": -0.03, "final-state_part_in_r²SCAN_eV": 0.02}], "in_r²SCAN": {"bader_charge_without_and_with_the_hole_e": [0.26, -0.07], "correction_for_the_hole's_images_already_included_eV": 0.0}}, {"line": "Ru 3d5/2", "atom": "Ru4", "which_is": "surface Ru bonded to 3 H and 9 Ru, and to C of the species", "atoms_like_it_with_itself": 1, "bond_lengths_ang": {"H": [1.91, 1.94, 1.97], "Ru": "2.59 to 2.72", "species C": [2.3]}, "height_over_the_clean_face's_outermost_heavy_atom_ang": 0.0, "binding_energy_eV": {"r²SCAN": 279.89, "RPBE": 279.91, "PBEsol": 279.89}, "shifts": [{"from": "the substrate's own line", "eV": {"r²SCAN": -0.1, "RPBE": -0.09, "PBEsol": -0.1}, "initial-state_part_in_r²SCAN_eV": -0.01, "final-state_part_in_r²SCAN_eV": -0.09}], "in_r²SCAN": {"bader_charge_without_and_with_the_hole_e": [0.21, -0.1], "correction_for_the_hole's_images_already_included_eV": 0.0}}, {"line": "Ru 3d5/2", "atom": "Ru5", "which_is": "surface Ru bonded to 2 H and 9 Ru, and to C of the species", "atoms_like_it_with_itself": 1, "bond_lengths_ang": {"H": [1.82, 1.83], "Ru": "2.66 to 2.75", "species C": [2.01]}, "height_over_the_clean_face's_outermost_heavy_atom_ang": 0.1, "binding_energy_eV": {"r²SCAN": 280.02, "RPBE": 280.02, "PBEsol": 279.98}, "shifts": [{"from": "the substrate's own line", "eV": {"r²SCAN": 0.02, "RPBE": 0.02, "PBEsol": -0.01}, "initial-state_part_in_r²SCAN_eV": -0.01, "final-state_part_in_r²SCAN_eV": 0.03}], "in_r²SCAN": {"bader_charge_without_and_with_the_hole_e": [0.26, -0.08], "correction_for_the_hole's_images_already_included_eV": 0.0}}], "agreement_of_the_functionals": {"shifts_whose_sign_they_agree_on": 2, "shifts_whose_sign_they_disagree_on": 0, "other_shifts_within_0.1_eV_of_zero_in_one_or_more": 3, "their_mean_span": "0.07 eV, or 7% of the shifts' mean size"}, "clean_face's_top_atoms'_binding_energies_in_r²SCAN_eV": ["Ru bonded to 3 H and 9 Ru, 0.0 Å deep: 279.77", "Ru bonded to 12 Ru, 2.1 Å deep: 280.10"], "structure": {"about": "In Å, with z along the outward normal. The atoms with lines are numbered, and the rest of the species and the slab's nearest atoms follow.", "cell_ang": [[10.788, 0.0, 0.0], [-5.394, 9.343, 0.0], [0.0, 0.0, 20.0]], "atoms": ["C1 0.00 0.00 0.00", "C2 -0.14 -1.15 0.79", "Ru3 0.15 -1.62 -1.43", "Ru4 1.50 0.71 -1.59", "Ru5 -1.16 0.70 -1.50", "H -1.12 -1.50 1.08", "H 0.93 0.58 0.30", "H 0.68 -1.46 1.44", "H -1.21 2.26 -0.55", "H -2.54 -0.06 -0.56", "H -1.25 -2.49 -0.65", "H 1.53 -2.45 -0.58", "H 2.90 -0.09 -0.58", "H 1.51 2.37 -0.58", "Ru 2.84 1.48 -3.67", "Ru 1.49 -0.86 -3.69", "Ru 0.13 1.48 -3.70", "Ru -1.20 -0.85 -3.68", "Ru 2.85 3.05 -1.59", "Ru 0.15 3.07 -1.60", "Ru 2.86 -1.64 -1.60", "Ru 4.22 0.70 -1.59", "Ru -2.55 3.04 -1.60", "Ru 1.51 -3.99 -1.60", "Ru -3.89 0.70 -1.60", "Ru -2.56 1.49 -3.72", "Ru 0.15 -3.19 -3.69", "Ru -2.60 -1.65 -1.61", "Ru -1.21 -4.01 -1.61", "H 0.16 -4.74 -0.56", "H 4.19 2.25 -0.56", "H -3.90 2.26 -0.57"]}, "run_times": ["the ground state of a slab in VASP, in PBEsol and then RPBE and then r²SCAN (84 atoms): 1,251 s on 16 vCPUs (AMD EPYC).", "a core hole of a slab in VASP, in PBEsol and then RPBE and then r²SCAN, 5 runs (84 atoms): 1,131 to 1,414 s each on 16 vCPUs (AMD EPYC, Intel Xeon)."]}